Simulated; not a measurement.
{"formula": "NaLi2SbCl8", "space_group": "P-1", "property": "Mössbauer parameters", "of": {"nucleus": "121Sb"}, "method": {"name": "r²SCAN+rVV10", "program": "dft", "known_error": "In our tests its isomer shifts missed 16 measured ones by 0.5 mm/s on average, and its quadrupole couplings missed 83 measured ones of various elements, three of them Sb's, by 10% in the median."}, "notes": ["The parameters are for atoms at rest. Velocities are for the γ ray of 37.13 keV. The coupling is eQVzz, for the ground level's tabulated quadrupole moment Q of −543 mb (Stone, IAEA, INDC(NDS)-0833, 2021).", "The isomer shift is against InSb, from the density at the nucleus by a straight line that is fitted to the measured shifts of 16 sites. In our tests that line put InSb itself at +0.47 mm/s, and not at zero. How well it ranks similar crystals hasn't been tested.", "Spin–orbit coupling is left out, which can move the gradients at and beside Sb. In our tests it moved some heavy elements' by next to nothing, and Bi's in Bi₂Se₃ by over half.", "Where the asymmetry is near 1, the signs and Vzz's axis say little.", "The remaining notes are on the crystal's structure and ground state.", "The gap of a halide in r²SCAN+rVV10 is typically 25 to 35% too narrow, by our tests."], "caution": "The crystal's structure or ground state is in some doubt; see the notes after the results.", "values": {"sites": {"Sb": {"isomer_shift_mm_per_s": 4.35, "quadrupole_coupling_mm_per_s": 1.91, "Vzz_1e21_V_per_m2": -4.36, "asymmetry": 0.96, "Vzz_axis": "towards a neighbouring Cl"}}}, "structure": {"cell": {"a": 6.276, "b": 7.389, "c": 7.44, "alpha": 65.73, "beta": 90.03, "gamma": 73.6}, "sites": [["Na", "1a", 0, 0, 0], ["Li", "2i", 0.5127, 0.5057, 0.8019], ["Sb", "1g", 0, 0.5, 0.5], ["Cl", "2i", 0.2355, 0.7238, 0.4004], ["Cl", "2i", 0.2305, 0.3047, 0.817], ["Cl", "2i", 0.2377, 0.2777, 0.3749], ["Cl", "2i", 0.3022, 0.7551, 0.8929]], "relaxed_in": "r²SCAN+rVV10", "starting_structure": "a calculated one from the Alexandria database"}, "ground_state": {"method": "r²SCAN+rVV10", "program": "dft", "energy_above_hull_meV_per_atom": 69, "magnetic_order": "none"}, "notes_on_the_results": {"notes": ["By Löwdin's projections, Sb's valence shell holds 1.28 s and 2.18 p electrons, of which the p orbital along the axis of Vzz holds 0.73 electrons, and the two across it 0.72 each on average. These counts move charge from anions to cations, so they compare only between sites with like neighbours, and to about 0.03 electron. In our tests an imbalance of under 0.2 electron followed the gradient poorly. In a few test crystals an s electron was worth about −19 mm/s of shift, and a p electron +1.", "The remaining notes are on the crystal's structure and ground state.", "The crystal's relaxation moved far from the starting structure."]}, "run_times": {"this_property": ["r²SCAN+rVV10 single point with electric field gradients (12 atoms, 150 k-points): 12 s on 16 vCPUs (Intel Xeon).", "r²SCAN+rVV10 single point (12 atoms, 150 k-points): 16 s on 16 vCPUs (Intel Xeon).", "Together these used 7.5 vCPU-minutes."]}}